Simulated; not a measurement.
{"formula": "Ge8Te7Se", "space_group": "R3m", "property": "point defect", "of": {"defect": "Te on Se's site"}, "method": {"name": "DD-RSH-CAM supercell at one k-point, with the atoms held where r²SCAN+rVV10 left them after a search in PBEsol, and corrected for its size", "program": "VASP 6.6.1, with our DFT code for the band gap and the permittivities, and pydefect 0.10.1 for the correction", "known_error": "This sort of defect wasn't checked systematically, but donors' levels deeper than 0.1 eV were 0.4 eV from measured ones on average, and anion vacancies' 0.2 eV."}, "notes": ["Those differ slightly, which adds to the error of any difference between the runs, and can by itself fail a check.", "Charges from +2 to −2 were calculated, in a supercell of 64 atoms whose images lie 12.0 Å apart. There, at one mean-value k-point, away from Γ, VASP relaxed twelve defect structures with PBEsol, and then, with r²SCAN+rVV10, the best at each charge that the defect held. A relaxation stops, often at its first step in the second functional, once it is predicted to gain under 4 meV more in the first or 8 meV in the second, and that gain is counted. One that runs out of steps may have up to 50 meV left. The size correction (after Kumagai and Oba) uses a static permittivity of 32 to 88 by axis, from our DFT code's perturbation theory with r²SCAN. That functional gives this crystal a direct gap of only 0.50 eV, so the permittivity is a rough one, from a coarse k-mesh that avoids the points of high symmetry.", "An electron that might trap itself beside it wasn't sought. Only the nearest neighbours are listed, so longer bonds may be left out."], "caution": "The crystal's structure or ground state is in some doubt; see the notes after the results.", "values": {"host_band_gap_eV": 0.46, "stable_charges": [0], "transition_levels": []}, "structure": {"cell": {"a": 8.284, "c": 21.624}, "sites": [["Ge", "3a", 0, 0, 0], ["Ge", "3a", 0, 0, 0.4993], ["Ge", "9b", 0.1585, 0.8415, 0.8318], ["Ge", "9b", 0.1654, 0.8346, 0.334], ["Te", "3a", 0, 0, 0.2663], ["Te", "9b", 0.1665, 0.8335, 0.0991], ["Te", "9b", 0.1666, 0.8334, 0.5991], ["Se", "3a", 0, 0, 0.7716]], "relaxed_in": "r²SCAN+rVV10", "starting_structure": "an ordered model of a disordered alloy, made by putting other elements into a structure from the Materials Project or the Crystallography Open Database and relaxing it with the learned potential PET-OMat"}, "ground_state": {"method": "r²SCAN+rVV10", "program": "our DFT code", "energy_above_hull_meV_per_atom": 37, "magnetic_order": "none"}, "notes_on_the_results": {"notes": ["VASP then ran DD-RSH-CAM on one of the defect's structures and on the perfect cell, with the atoms held. Those are the states that were stable in r²SCAN or might become so, and the hybrid hasn't tested any other charge. The valence-band top is the perfect cell's highest level, moved by r²SCAN's step from its k-point to the true top, and the gap of 0.5 eV is DD-RSH-CAM's by our DFT code. These values leave out spin–orbit coupling, which narrows the ground state's gap by 0.08 eV. DD-RSH-CAM's share of exact exchange falls from 100% at short range to 3% at long range, which is the inverse of the crystal's electronic permittivity, and is half way between at 0.4 Å.", "The defect is neutral at every Fermi level, with no level found in the gap. No positive state was found to be stable in the gap. No negative state was found to be stable in the gap.", "Counting from the valence-band top, the study from r²SCAN+rVV10's energies, in HSE06's gap of 0.6 eV, has no level in the gap.", "At a charge of 0, it has 6 Ge at 2.77 to 3.25 Å, where Se had 6 Ge at 2.62 to 3.30 Å.", "The remaining notes are on the crystal's structure and ground state.", "In r²SCAN+rVV10, a gap as narrow as this crystal's is often half the real one, or less."]}, "run_times": {"this_property": ["Our DFT code, r²SCAN DFPT permittivity and Born charges with their ground state (16 atoms, 98 k-points, 9×9×9 k-mesh for the density and further k-points of its own for the field's response): 27 s on one H100 GPU.", "Our DFT code, RPA@r²SCAN dielectric matrix at one q-point with its ground state (16 atoms, 1 k-point, 1,787 empty bands, 150 eV screening cutoff): 36 s on 16 vCPUs (AMD EPYC).", "Our DFT code, DD-RSH-CAM single point (16 atoms, 50 k-points): 3.1 min on 16 vCPUs (AMD EPYC).", "Our DFT code, DD-RSH-CAM's screened stand-in single point with band energies (16 atoms, 50 k-points, bands at 3 k-points): 3.9 min on 16 vCPUs (AMD EPYC).", "Our DFT code, r²SCAN single point (16 atoms, 3×3×3 k-mesh): 13 s on 4 vCPUs (Intel Xeon 6975P-C).", "Our DFT code, r²SCAN single point (16 atoms, 98 k-points): 8 s on 16 vCPUs (AMD EPYC).", "Our DFT code, r²SCAN single point with band energies (16 atoms, 4×4×4 k-mesh, bands at 51 k-points): 17 s on 16 vCPUs (AMD EPYC).", "Our DFT code, r²SCAN single point with band energies, 4 runs (16 atoms, 4×4×4 k-mesh): from 19 s (bands at 4 k-points) to 55 s (bands at 25 k-points) on 4 vCPUs (Intel Xeon), summing to 2.6 min.", "Our DFT code, HSE06 single point with band energies (16 atoms, 50 k-points, bands at 3 k-points): 10 min on 16 vCPUs (Intel Xeon).", "Our DFT code, r²SCAN DFPT permittivity and Born charges with their ground state (16 atoms, 25 k-points): 45 min on 4 vCPUs (Intel Xeon Platinum 8488C).", "Our DFT code, r²SCAN DFPT Γ-point phonons with their ground state (16 atoms, 25 k-points): 39 min on 16 vCPUs (Intel Xeon).", "pydefect, finite-size charge corrections, 11 runs: 2 to 4 s each on 4 vCPUs, summing to 30 s.", "Its runs, timed or not, include those on the perfect crystal, and the semilocal search for the defect's structures."]}}